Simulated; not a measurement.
{"formula": "V2S3", "space_group": "P-1", "property": "Bader charges", "method": {"name": "r²SCAN, with Bader's analysis of the density", "program": "our DFT code", "known_error": "In our tests on over 100 crystals, our DFT code's and VASP's mean charges of an element differed by 0.01 e in the median, and by about 0.3 e at most, in perchlorates, where our DFT code's match a calculation with all the electrons."}, "notes": ["A Bader charge is not an oxidation state: in a salt it's usually smaller, and in an alloy it also counts how the atoms share the space.", "Our own script averages the atoms' charges, and gives any maximum of the density on a bond between two like atoms of a non-metal or metalloid to those atoms.", "Electrons between the atoms, as in an electride, count as an atom's unless the density has a maximum there.", "The remaining notes are on the crystal's structure and ground state.", "Without a U, r²SCAN can turn an insulating sulfide or selenide with moments into a metal, as r²SCAN did GaV₄S₈ in our tests, though most such metals had no gap in HSE06 either.", "r²SCAN can give a metal moments that are too large, or that the real one lacks, and can choose the wrong order.", "r²SCAN's large moments on V made several metals' volumes over 5% too large in our tests."], "caution": "The crystal's structure or ground state is in some doubt; see the notes after the results.", "structure": {"cell": {"a": 5.995, "b": 6.615, "c": 8.816, "alpha": 99.78, "beta": 90.2, "gamma": 90.03}, "sites": [["V", "2i", 0.2323, 0.1001, 0.0758], ["V", "2i", 0.2357, 0.7471, 0.7454], ["V", "2i", 0.243, 0.4126, 0.4284], ["V", "2i", 0.2609, 0.7556, 0.2484], ["S", "2i", 0.0751, 0.0828, 0.8286], ["S", "2i", 0.0854, 0.4253, 0.1718], ["S", "2i", 0.0875, 0.7512, 0.4972], ["S", "2i", 0.4106, 0.7667, 0.9971], ["S", "2i", 0.4183, 0.0933, 0.3239], ["S", "2i", 0.4216, 0.4228, 0.668]], "relaxed_in": "r²SCAN", "starting_structure": "a calculated one from the Open Quantum Materials Database"}, "values": {"mean_charges_e": {"V": 1.51, "S": -1.01}, "mean_basin_volumes_Å3": {"V": 9.4, "S": 22.4}}, "ground_state": {"method": "r²SCAN", "program": "our DFT code", "energy_above_hull_meV_per_atom": 18, "magnetic_order": "antiferromagnetic", "kind_of_order_is_decided_in_this_method": false}, "notes_on_the_results": {"notes": ["The remaining notes are on the crystal's structure and ground state.", "The crystal's relaxation began in space group R-3 with 10 atoms in the primitive cell, and didn't keep that symmetry.", "The magnetic order is undecided, since the states that were compared may fill their orbitals differently.", "Against the structure on which the magnetic orders were first compared, the lowest one's relaxation strains the crystal by up to 3.4% and shifts atoms by up to 0.17 Å."]}, "run_times": {"this_property": ["Our DFT code, r²SCAN single point with Bader charges (40 atoms, 112 k-points, spin-polarised): 3.8 min on 16 vCPUs (AMD EPYC)."]}}